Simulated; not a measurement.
{"formula": "Ni5InGa2", "space_group": "I4/mmm", "property": "electric field gradients and quadrupole couplings", "method": {"name": "r²SCAN", "program": "our DFT code", "known_error": "In our tests on 74 crystals, 83 quadrupole couplings of various elements lay typically 10% from the measured ones, and within 25% four times in five, though small ones can be far off."}, "notes": ["The gradients are for atoms at rest. Vzz is the tensor's principal value of largest size. A coupling is the size of eQVzz/h, for the isotope's tabulated quadrupole moment Q (Stone, IAEA, INDC(NDS)-0833, 2021). A site's number counts its element's sites in the structure's order.", "Spin–orbit coupling is left out, which can move the gradients at and beside In. In our tests it moved some heavy elements' by next to nothing, and Bi's in Bi₂Se₃ by over half."], "caution": "Some of these results are doubtful; see the notes after them.", "structure": {"cell": {"a": 3.832, "c": 13.371}, "sites": [["Ni", "2a", 0, 0, 0], ["Ni", "8g", 0, 0.5, 0.1351], ["In", "2b", 0, 0, 0.5], ["Ga", "4e", 0, 0, 0.2462]], "relaxed_in": "r²SCAN", "starting_structure": "a calculated one from the Alexandria database"}, "values": {"sites": {"Ni1": {"Vzz_1e21_V_per_m2": -2.42, "asymmetry": 0.0, "isotope": "61Ni", "quadrupole_coupling_size_MHz": 9.47, "highest_NQR_line_MHz": 4.74}, "Ni2": {"Vzz_1e21_V_per_m2": -2.25, "asymmetry": 0.15, "isotope": "61Ni", "quadrupole_coupling_size_MHz": 8.82, "highest_NQR_line_MHz": 4.43}, "In": {"Vzz_1e21_V_per_m2": 1.38, "asymmetry": 0.0, "isotope": "115In", "quadrupole_coupling_size_MHz": 25.8, "highest_NQR_line_MHz": 4.3}, "Ga": {"Vzz_1e21_V_per_m2": -2.35, "asymmetry": 0.0, "Vzz_axis": "along c", "isotope": "69Ga", "quadrupole_coupling_size_MHz": 9.73, "highest_NQR_line_MHz": 4.86}}}, "ground_state": {"method": "r²SCAN", "program": "our DFT code", "energy_above_hull_meV_per_atom": 80, "magnetic_order": "none"}, "notes_on_the_results": {"notes": ["By Löwdin's projections, Ga's p orbital along the axis of Vzz holds 0.96 electrons, and the two across it 0.80 each on average. These counts move charge from anions to cations, so they compare only between sites with like neighbours, and to about 0.03 electron. In our tests an imbalance of under 0.2 electron followed the gradient poorly.", "The gradient at Ni1 and Ni2 is less sure than the known error says. In our repeats of gradients over 0.3 × 10²¹ V/m² that passed our other checks, our DFT code's and VASP's sizes differed by over a quarter at 17 of 48 sites of Ni and 12 of 44 of Ir, against 4% of all others.", "At Ni1, Ni2 and In, a coarser mesh of k-points may change the gradient by up to a quarter, or by 0.04 × 10²¹ V/m² where it is small."]}, "run_times": {"this_property": ["Our DFT code, r²SCAN single point with electric field gradients (8 atoms, 3,969 k-points): 17 s on 16 vCPUs (AMD EPYC).", "Our DFT code, r²SCAN single point with electric field gradients (8 atoms, 1,944 k-points): 38 s on 4 vCPUs (AMD EPYC).", "Our DFT code, r²SCAN single point (8 atoms, 972 k-points): 21 s on 4 vCPUs (AMD EPYC).", "Together these used 8.5 vCPU-minutes."]}}